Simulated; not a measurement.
{"formula": "Y5SbS4", "space_group": "Immm", "property": "orbital make-up of the electronic states", "method": {"name": "r²SCAN, with Löwdin's projections of the states", "program": "our DFT code", "known_error": "In our tests on 61 crystals, our DFT code and VASP agreed within 0.05 eV on a centre and 1 point on a share nine times in ten, but another choice of orbitals often changes a share by 10 to 60% of itself, and typically moves a centre by 0.1 eV, or by 0.3 for an early metal's d and 0.7 for a metal's p."}, "notes": ["Our DFT code projects the states on free atoms' orbitals, made orthogonal by Löwdin's method, and our own script averages over energy, so counts and shares are approximate.", "A shell's centre is the mean energy of the middle 80% of its filled states, over all its element's atoms, and its marks are the means around their 10% and 90% points. Its count includes its share of the bonds, so a formally empty shell has one too.", "Energies are from the Fermi level, and states are counted down to −17 eV. A shell may have gaps between its marks, so its centre is a mean and needn't be a level. Weight in a distant band can pull a mark far out, and the centre too.", "Densities of states are of both spins, and are converged to about 5%, except beside narrow peaks and in dips. Those at the Fermi level are averaged over about 0.1 eV, so beside a steep edge they take in its tail.", "The rest of the states lies in shells that aren't named, such as most elements' outer s, or in no orbital, as between the atoms. Most metals' empty p shells aren't projected on, so their neighbours' counts and shares take in part of that weight.", "The d shell of Y is wide enough to take in part of the neighbours' states, so its weight in the filled states and at the Fermi level can be too high.", "These states are calculated without spin–orbit coupling, which would split Sb 5p."], "structure": {"cell": {"a": 4.007, "b": 5.713, "c": 20.005}, "sites": [["Y", "2a", 0, 0, 0], ["Y", "4i", 0, 0, 0.1994], ["Y", "4i", 0, 0, 0.3895], ["Sb", "2d", 0.5, 0, 0.5], ["S", "4j", 0.5, 0, 0.1016], ["S", "4j", 0.5, 0, 0.2952]], "relaxed_in": "r²SCAN", "starting_structure": "a calculated one from the Alexandria database"}, "values": {"filled_shells": {"Y 4d": {"electrons_per_atom": 2.1, "centre_eV": null, "lower_mark_eV": null, "upper_mark_eV": -0.4}, "Sb 5s": {"electrons_per_atom": 1.4, "centre_eV": -10.26, "lower_mark_eV": -10.6, "upper_mark_eV": -9.0}, "Sb 5p": {"electrons_per_atom": 3.8, "centre_eV": -3.21, "lower_mark_eV": -4.9, "upper_mark_eV": -2.0}, "S 3p": {"electrons_per_atom": 4.7, "centre_eV": -5.45, "lower_mark_eV": -6.4, "upper_mark_eV": -4.5}}, "states_at_the_fermi_level_per_eV_per_atom": 0.43, "mean_states_per_eV_per_atom_in_ranges_from_the_fermi_level": {"−1.5 to 0 eV": 0.25, "−0.3 to 0 eV": 0.39, "0 to 0.3 eV": 0.44, "0 to 1.5 eV": 0.6}, "shares_at_the_fermi_level_percent": {"Y 4d": 82, "S 3p": 7, "Sb 5p": 3, "the rest": 8}, "states_at_the_fermi_level_per_eV_per_atom_of_its_element": {"Y 4d": 0.71, "Sb 5s": 0.007, "Sb 5p": 0.12, "S 3p": 0.073}}, "ground_state": {"method": "r²SCAN", "program": "our DFT code", "energy_above_hull_meV_per_atom": 55, "magnetic_order": "none"}, "notes_on_the_results": {"notes": ["Part of Y 4d lies far down, among the s bands, which pull its lower mark down to −10.6 eV, and can pull its centre too, which comes out at −3.89 eV, so neither is given as a value.", "Within 1.5 eV of the Fermi level the density of states, per eV and atom and averaged over about 0.1 eV, is highest (0.84) at the upper end of that range. Within 1.5 eV of the Fermi level it is lowest (0.12) at the lower end of that range."]}, "run_times": {"this_property": ["Our DFT code, r²SCAN single point with density of states (10 atoms, 9×9×9 k-mesh, 17×17×17 k-mesh for the density of states): 57 s on 16 vCPUs (AMD EPYC)."]}}